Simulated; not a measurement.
{"formula": "Ti3TaC4", "space_group": "Cmmm", "property": "Raman spectrum", "method": {"name": "harmonic modes at Γ, from force constants by perturbation theory in r²SCAN", "program": "The DFT code, with our own scripts for the modes and their symmetries", "known_error": "In our tests on 8 metals, half of 23 measured Raman lines were met within 2.1%, but three were 13 to 15% off."}, "notes": ["Only a few kinds of bond are examined in naming a mode's motion, so it may also stretch others.", "The lines' areas aren't calculated.", "The k-points can move a metal's low modes far: in our tests a denser mesh raised one by half in one metal, and made a large imaginary one real in another.", "The values leave out spin–orbit coupling."], "caution": "Some of these results are doubtful; see the notes after them.", "structure": {"cell": {"a": 6.172, "b": 8.722, "c": 3.09}, "sites": [["Ti", "2a", 0, 0, 0], ["Ti", "4f", 0.25, 0.25, 0.5], ["Ta", "2b", 0.5, 0, 0], ["C", "4h", 0.2478, 0, 0.5], ["C", "4i", 0, 0.249, 0]], "relaxed_in": "r²SCAN", "starting_structure": "a calculated one from the Alexandria database"}, "values": {"lines_allowed_by_symmetry": 6, "strongest_line_cm-1": null, "strongest_line_percent_of_area": null, "strongest_line_efficiency_1e-9_per_cm_per_sr": null, "total_efficiency_1e-9_per_cm_per_sr": null, "lines": [{"frequency_cm-1": 566, "symmetry": "B3g", "kinetic_energy_and_motion": "C 100%; stretches Ti–C"}, {"frequency_cm-1": 567, "symmetry": "B1g", "kinetic_energy_and_motion": "C 100%; stretches Ti–C"}, {"frequency_cm-1": 629, "symmetry": "Ag", "kinetic_energy_and_motion": "C 100%; stretches Ta–C and Ti–C"}, {"frequency_cm-1": 630, "symmetry": "B2g", "kinetic_energy_and_motion": "C 100%; stretches Ta–C and Ti–C"}, {"frequency_cm-1": 717, "symmetry": "B1g", "kinetic_energy_and_motion": "C 100%; stretches Ti–C"}, {"frequency_cm-1": 774, "symmetry": "Ag", "kinetic_energy_and_motion": "C 100%; stretches Ta–C and Ti–C"}], "optical_modes_by_where_symmetry_allows_them": {"Raman": "2Ag + 2B1g + B2g + B3g", "infrared": "4B1u + 5B2u + 5B3u", "neither Raman nor infrared": "Au"}}, "ground_state": {"method": "r²SCAN", "program": "dft", "energy_above_hull_meV_per_atom": 3, "magnetic_order": "none"}, "notes_on_the_results": {"notes": ["In r²SCAN the crystal has no gap, so any laser would be in resonance.", "A separate calculation of its harmonic spectrum, by frozen waves, found no imaginary mode at its own wavevectors."]}, "run_times": {"this_property": ["r²SCAN DFPT Γ-point phonons with their ground state (8 atoms, 1,024 k-points): 5.7 min on 16 vCPUs (AMD EPYC)."]}}